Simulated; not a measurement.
{"formula": "LiAgCu2Cl4", "space_group": "I-42m", "property": "refractive index and optical absorption", "method": {"name": "r²SCAN by independent particles, moved to HSE06's gap, without excitons, local fields, phonons or spin–orbit coupling", "program": "dft", "known_error": "In our tests on 54 crystals with direct gaps over 1.2 eV, it missed the refractive index measured below the gap by 3% on average, while Abbe numbers were about a quarter too high, and absorption near the edge was often only half the measured."}, "notes": ["The onsets share the error of HSE06's gap. In our tests on 80 compounds of Cu or Ag, HSE06 missed the measured gap by 0.35 eV on average, and was usually too narrow.", "The remaining notes are on the crystal's structure and ground state.", "r²SCAN binds monovalent Cu in halides too weakly against divalent Cu and the metal, by 0.3 to 0.5 eV for each Cu atom in our tests against measurement. So it makes the real CuCl, CuBr and CuI unstable, and halides with less Cu too stable.", "r²SCAN puts Cu's and Ag's filled d levels too high, so such a compound's gap is typically 1 to 2 eV too narrow, and can close."], "caution": "Some of these results are doubtful; see the notes after them.", "values": {"refractive_index_at_long_wavelengths": 1.85, "electronic_permittivity": 3.41, "refractive_index_at_589_nm": 1.9, "refractive_index_at_589_nm_by_polarisation": {"across c": 1.91, "along c": 1.87}, "birefringence_at_long_wavelengths": 0.027, "birefringence_at_589_nm": 0.033, "abbe_number": 19, "onset_of_direct_absorption_at_1_per_μm_eV": 2.87, "onset_above_band_gap_eV": 0.03, "onset_of_direct_absorption_at_10_per_μm_eV": 4.99, "direct_absorption_at_589_nm_per_μm": 0, "efficiency_of_an_ideal_solar_cell_0.5_μm_thick_by_direct_absorption_percent": 5.8}, "structure": {"cell": {"a": 5.551, "c": 10.974}, "sites": [["Li", "2a", 0, 0, 0], ["Ag", "2b", 0, 0, 0.5], ["Cu", "4d", 0, 0.5, 0.25], ["Cl", "8i", 0.232, 0.232, 0.1361]], "relaxed_in": "r²SCAN", "starting_structure": "a calculated one from the Alexandria database"}, "ground_state": {"method": "r²SCAN", "program": "dft", "energy_above_hull_meV_per_atom": 45, "magnetic_order": "none"}, "notes_on_the_results": {"notes": ["Every transition is moved up by 1.44 eV, which makes the least direct gap 2.85 eV, as in HSE06. That is also its band gap.", "The transition across r²SCAN's least direct gap, at Γ, is weak: its Kane energy 2|p|²/m is 0.84 eV, as a mean over polarisations (0.84 across c and 0.85 along c). That is summed over the 3 transitions within about 0.03 eV of the lowest. No transition at that point up to 3.0 eV higher has a mean Kane energy of 1 eV.", "The polarisations' onsets lie close together: their spread, from where one reaches 1 per μm to where all do, is 0.01 eV.", "Up to 10 eV, the mean ε₂, smoothed by 0.1 eV, has a peak of 0.74 at 5.0 eV.", "Sunlight (AM1.5G) offers 2.8 mA/cm² above the band gap of 2.85 eV, of which a film 500 nm thick on a mirror, with no reflection at its front, absorbs 2.5. With only the radiative loss of a perfect absorber with that gap, a film's efficiency would be 5.8%. That is as uncertain as the absorption near the edge.", "The shift exceeds the gap that it corrects, so the strength of the absorption near the edge is uncertain.", "Spin–orbit coupling, which is left out, narrows the band gap by 0.07 eV, and may move the onsets by as much."]}, "run_times": {"this_property": ["HSE06 single point with band energies (8 atoms, 5×5×5 k-mesh, bands at 4 k-points): 55 s on 16 vCPUs (Intel Xeon).", "r²SCAN single point with independent-particle optics (8 atoms, 5×5×5 k-mesh, 77 bands, k·p interpolation between the k-points): 31 s on 4 vCPUs (Intel Xeon).", "r²SCAN single point with independent-particle optics (8 atoms, 5×5×5 k-mesh, 1 k-point for the optics, 12 empty bands): 16 s on 4 vCPUs (Intel Xeon).", "Together these used 18 vCPU-minutes."]}}